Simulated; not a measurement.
{"material": "amorphous Al₇₃Hf₂₀Y₇ oxide", "nominal_atomic_percent": {"Al": 28.08, "Hf": 7.69, "O": 61.54, "Y": 2.69}, "how_its_cells_were_made": "The learned potential PET-MAD-S 1.6 cooled 6 melts of about 100 atoms (starting temperature 3200 to 4300 K) at 70 to 95 K/ps, with its pressure corrected to DFT's, to 45% of their starting temperature, and then to 300 K in a few ps. VASP, in r²SCAN+rVV10 without spin, then relaxed each glass's atoms and volume at 0 K. Springs kept the hot anions from pairing. So fast a quench leaves more disorder than a real glass has, and the composition may really crystallise or unmix.", "cell": "Number 2 of 6. One cell's values scatter about the glass's.", "atoms_in_the_cell": {"Al": 28, "Hf": 8, "O": 61, "Y": 2}, "structure": {"method": "A learned potential's quench, last relaxed in r²SCAN+rVV10 by our DFT code.", "cubic_cell_side_angstrom": 10.431, "positions_angstrom": {"Al": [[0.66, 9.13, 6.62], [10.2, 3.72, 1.67], [8.51, 8.83, 1.2], [0.42, 1.53, 7.87], [5.93, 2.65, 6.78], [7.35, 4.55, 0.61], [3.83, 6.31, 2.49], [3.14, 10.42, 7.82], [3.77, 9.03, 0.4], [5.15, 3.09, 2.31], [3.61, 2.86, 4.81], [4.04, 4.16, 0.17], [7.43, 5.4, 7.98], [5.18, 0.19, 5.35], [0.74, 8.68, 10.06], [9.74, 6.83, 6.01], [2.98, 10.3, 3.42], [8.22, 2.48, 8.85], [8.74, 5.32, 3.47], [10.41, 1.04, 4.85], [6.72, 7.41, 9.71], [9.05, 8.34, 8.29], [7.39, 1.48, 1.07], [10.23, 4.69, 7.77], [4.19, 7.27, 8.68], [6.18, 8.04, 6.83], [5.9, 7.87, 2.35], [0.45, 3.98, 4.9]], "Hf": [[7.89, 2.32, 4.09], [5.89, 10.43, 8.8], [2.54, 1.46, 0.18], [10.35, 0.62, 1.92], [1.73, 5.92, 10.27], [3.09, 7.88, 5.37], [5.68, 5.38, 5.1], [8.06, 8.91, 4.56]], "O": [[0.03, 4.68, 3.31], [7.34, 5.72, 9.78], [3.9, 10.4, 9.49], [4.69, 3.87, 3.82], [3.86, 1.2, 4.32], [4.67, 0.56, 7.08], [0.77, 3.22, 7.56], [0.99, 10.22, 0.43], [2.08, 3.56, 5.16], [3.13, 5.29, 1.25], [6.79, 7.04, 5.49], [5.51, 6.34, 3.19], [2.38, 9.44, 6.61], [3.16, 3.15, 9.44], [7.29, 8.82, 8.44], [5.18, 8.32, 9.79], [6.7, 1.86, 8.15], [1.12, 0.87, 3.55], [8.52, 4.96, 1.8], [8.52, 0.16, 1.11], [0.36, 4.67, 0.35], [3.77, 5.61, 9.21], [7.55, 4.32, 4.27], [8.82, 0.39, 4.31], [10.18, 5.12, 6.01], [6.54, 2.05, 2.52], [6.79, 9.11, 3.13], [2.7, 6.54, 3.75], [4.43, 8.29, 7.21], [0.35, 8.78, 8.32], [9.25, 8.63, 6.34], [9.28, 8.33, 10.11], [9.15, 2.35, 2.34], [4.32, 9.25, 4.49], [4.3, 3.11, 6.42], [1.92, 8.98, 3.89], [3.3, 10.36, 1.61], [6.6, 9.56, 5.91], [1.15, 5.69, 8.35], [4.25, 7.88, 1.7], [2.66, 8.04, 9.67], [6.51, 4.37, 6.78], [9.62, 8.92, 2.59], [8.87, 6.57, 7.65], [9.74, 2.64, 5.02], [0.32, 0.47, 6.42], [6.09, 6.7, 8.07], [1.91, 0.99, 8.57], [0.93, 2.27, 1.14], [6.39, 1.72, 5.32], [3.81, 2.62, 1.32], [5.65, 4.3, 1.02], [4.01, 6.01, 5.98], [9.41, 1.28, 8.75], [0.97, 7.51, 5.76], [7.8, 2.91, 0.08], [0.96, 7.4, 0.93], [6.22, 0.63, 0.1], [8.65, 4.05, 8.21], [7.09, 7.77, 1.02], [9.09, 6.9, 4.25]], "Y": [[0.74, 7.39, 3.13], [2.79, 4.27, 7.49]]}}, "density": {"method": "The volume that VASP's r²SCAN+rVV10 gave after the learned potential's quench.", "known_error": "It was 4% from the measured density (root mean square) in 45 oxide glasses and dense films.", "g_per_cm3": 4.88}, "thermal_conductivity": {"method": "Calculated by the harmonic theory of Allen and Feldman, in r²SCAN+rVV10 without spin, by our plane-wave PAW DFT code. That relaxed the cell's atoms again at its volume, to 0.003 eV/Å, and found its force constants by perturbation theory, at 500 eV and Γ. They were interpolated to 4×4×4 wavevectors, with the long-ranged forces of the Born charges. A mode's diffusivity sums its couplings to the others by the heat flux, and we gave that sum's delta function a Gaussian's standard deviation of 1.4 meV, which is four spacings of the lower half of the modes. The modes have Bose–Einstein statistics, and the structure is frozen at every temperature. Anharmonicity, the long free paths of sound waves, any electrons' heat and a film's interfaces are left out.", "known_error": "It usually reads low, and it failed its check on films. For about 55 bulk oxide glasses at room temperature, it gave a median 0.8 of the measured value, and 0.65 to 1.1 for eight in ten. About a quarter of those were measured as diffusivities, which we multiplied by our own heat capacities. For 19 oxide and nitride films the median was 0.8 too, but that range was 0.5 to 1.6, and it predicted the changes between one laboratory's films no better than assuming none. In–Zn and In–Ga–Zn oxides read 0.45 to 0.75, and no oxide of Hf or Zr could be checked. Other temperatures are nearly unchecked, and the cold values can be much lower still, as Si₃N₄'s was at 100 K.", "at_300_k_w_per_m_k": 1.06, "along_x_y_and_z_at_300_k_w_per_m_k": [1.04, 1.06, 1.06], "by_temperature_w_per_m_k": {"100 K": 0.423, "150 K": 0.65, "200 K": 0.827, "250 K": 0.959, "300 K": 1.06, "400 K": 1.18, "500 K": 1.25, "600 K": 1.3}}, "dielectric_response": {"method": "Perturbation theory in r²SCAN+rVV10 by our DFT code, on a shifted 2×2×2 mesh, with the ions' part from the harmonic modes at Γ. One soft mode can dominate that part in a cell.", "known_error": "These weren't themselves checked against measurements. In 356 oxide cells both constants were a median 2% above those of a method in VASP, whose static constant erred by about 25% against measured oxides. That one was 1.6 to 1.8 times too high for five of nine films with much La or Zr, and only 0.4 to 0.6 of the four highest measured constants, those of Nb₂O₅, SrTa₂O₆, LaLuO₃ and a bismuth borate.", "electronic_dielectric_constant": 3.23, "static_dielectric_constant": 12.5, "mean_born_charges_e": {"Al": 2.83, "Hf": 4.58, "O": -2.02, "Y": 3.67}}, "run_times": ["r²SCAN+rVV10 relaxation, perturbation theory with a field and Allen–Feldman sums in our DFT code (99 atoms): 376 s on 16 vCPUs (AMD EPYC)."]}